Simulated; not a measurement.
{"formula": "Sb2Te2Se", "space_group": "R-3m", "property": "sound speeds, the Debye temperature, and rough estimates of the thermal conductivity", "method": {"name": "Christoffel's equation for sound, starting from the crystal as relaxed in RPBE", "program": "dft", "in_general": "The elastic constants, from strained cells in the ground state's own method, give the speeds and the Debye temperature. Cahill's model gives the conductivity of a glass, and Slack's formula a rough one for the crystal, with no scattering calculated and the anharmonicity guessed from Poisson's ratio. In our test on 51 measured crystals, with r²SCAN's elastic constants, Slack's was typically off by a factor of 2.6, either way. The ground state's own program gives the stresses. Our own scripts fit the elastic constants to them, and apply the published formulas."}, "caution": "Some of these results are doubtful; see the notes after them.", "values": {"longitudinal_sound_speed_of_a_polycrystal_in_km/s": null, "shear_sound_speed_of_a_polycrystal_in_km/s": null, "Debye_mean_of_the_sound_speeds_in_km/s": null, "highest_sound_speed_in_any_direction_in_km/s": null, "lowest_sound_speed_in_any_direction_in_km/s": null, "acoustic_impedance_of_a_polycrystal_in_MRayl": null, "Debye_temperature_from_the_elastic_constants_in_K": null, "least_lattice_thermal_conductivity_at_300_K_by_Cahill's_model_in_W/(m_K)": null, "lattice_thermal_conductivity_at_300_K_by_Slack's_formula_in_W/(m_K)": null}, "structure": {"cell": {"a": 4.281, "c": 38.18}, "sites": [["Sb", "6c", 0, 0, 0.3812], ["Te", "6c", 0, 0, 0.24], ["Se", "3a", 0, 0, 0]], "relaxed_in": "RPBE", "starting_structure": "a measured one from the Crystallography Open Database"}, "notes_on_the_results": {"notes": ["Sound, from the elastic constants by the DFT code's RPBE: there are no speeds to give.", "Elastic constants in GPa (atoms relaxed under strains of about 1%, x along a and y in the plane of a and b): C₁₁ = 49.6, C₁₂ = 10.6, C₁₃ = 0.5, C₃₃ = 1.4, C₄₄ = 0.0, C₁₄ = 0.0.", "Hill's mean would give a bulk modulus of 7.5 GPa and a shear modulus of 4.9 GPa. Those may be far off, and don't count as results, since the strain ε₄ costs too little to tell whether the crystal is mechanically stable."], "on_the_method": {"caveats": ["Its layers, chains or molecules are all but unbound in this functional, so its volume probably depends on where the relaxation stopped."]}}, "run_times": {"this_calculation": ["RPBE relaxation in a fixed cell for the elastic constants, 4 runs (5 atoms, 338 k-points, 4 steps): 10 to 23 s each on 16 vCPUs, summing to 59 s.", "RPBE relaxation in a fixed cell for the elastic constants (5 atoms, 338 k-points, 1 step): 6 s on 4 vCPUs (AMD EPYC).", "RPBE single point for the elastic constants (5 atoms, 338 k-points): 6 s on 4 vCPUs (AMD EPYC).", "Together these used 17 vCPU-minutes."]}}